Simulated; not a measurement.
{"formula": "Sr2ScCrAsO3", "space_group": "P4/nmm", "property": "altermagnetism and spin splitting", "method": {"name": "r²SCAN", "program": "dft", "known_error": "Its classing of a given order agreed with a second analysis for all 137 antiferromagnets in our tests, so it is as sure as the calculated order and structure."}, "notes": ["In the calculated order, spins are opposed in all of the Cr–Cr pairs at 2.87 Å and in none at 4.06 Å. The real crystal's pattern can be another.", "The remaining notes are on the crystal's structure and ground state.", "Without a U, r²SCAN can turn an insulating oxide or halide with moments into a metal.", "r²SCAN can give a metal moments that are too large, or that the real one lacks, and can choose the wrong order."], "values": {"is_altermagnet": false, "largest_spin_moment_within_a_sphere_μB": 3.11}, "structure": {"origin_choice": 2, "cell": {"a": 4.063, "c": 16.153}, "sites": [["Sr", "2c", 0.25, 0.25, 0.1967], ["Sr", "2c", 0.25, 0.25, 0.4162], ["Sc", "2c", 0.25, 0.25, 0.6873], ["Cr", "2a", 0.75, 0.25, 0], ["As", "2c", 0.25, 0.25, 0.9049], ["O", "2c", 0.25, 0.25, 0.565], ["O", "4f", 0.75, 0.25, 0.2927]], "relaxed_in": "r²SCAN", "starting_structure": "a calculated one from the Open Quantum Materials Database"}, "ground_state": {"method": "r²SCAN", "program": "dft", "energy_above_hull_meV_per_atom": 0, "magnetic_order": "antiferromagnetic"}, "notes_on_the_results": {"notes": ["It isn't an altermagnet, since an inversion takes one spin's atoms to the other's, which makes the two spins' bands the same at every k-point. None of the orders that were searched is one."]}}